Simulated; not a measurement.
{"formula": "CaLa2MoO6", "space_group": "P2_1/c", "property": "surface energy and band edges", "of": {"face": "(0 0 1)", "terminations": ["O, with 2 La at 0.14 Å beneath it as cut", "2 O, with CaMo at 0.50 Å beneath it as cut"]}, "method": {"name": "r²SCAN+U (U = 2.7 eV on Mo) on a slab, with HSE06 for the band edges that are marked so", "program": "dft", "known_error": "Magnets with a gap are untested, and on ten faces of other crystals ionisation energies were on average 0.8 eV too low in r²SCAN and 0.4 eV off in HSE06, and up to 1.7 and 1.1 too low. No slab in those tests had a U."}, "notes": ["The slab was started in the crystal's magnetic order, and no other was tried at the face.", "The moments are sizes, for each element's outermost atoms, however deep those lie. Each is within a sphere whose radius is about 0.4 of its atom's shortest bond, so a change in that bond at the face changes the value by that alone.", "The cut breaks 17.5 La–O (2.37 to 3.00 Å), 2.9 Ca–O (2.30 Å) and 2.9 Mo–O (2.03 Å) bonds per nm², for the two new faces together.", "The slab's two sides differ, so its energy and stress are their means, and any pair of numbers is in the order of the terminations.", "The slab is bare and stoichiometric. A learned potential (PET-OMat) chose its cut and starting positions, from which r²SCAN+U relaxed it, with its middle held. A reconstruction may have been missed.", "The remaining notes are on the crystal's structure and ground state.", "The gap in r²SCAN+U may be too narrow, but a U on Mo or W can also open a gap in a crystal that is really a metal.", "r²SCAN+U can choose the wrong magnetic order, or give one to a crystal that really has none."], "caution": "Some of these results are doubtful; see the notes after them.", "structure": {"cell": {"a": 5.756, "b": 5.966, "c": 10.032, "beta": 125.34}, "sites": [["Ca", "2a", 0, 0, 0], ["La", "4e", 0.2649, 0.0548, 0.7468], ["Mo", "2d", 0.5, 0, 0.5], ["O", "4e", 0.1531, 0.044, 0.2675], ["O", "4e", 0.2628, 0.6866, 0.0585], ["O", "4e", 0.386, 0.2179, 0.0636]], "relaxed_in": "r²SCAN+U (U = 2.7 eV on Mo)", "starting_structure": "a calculated one from the Alexandria database", "slab": {"atoms": 120, "thickness_A": 24.5, "surface_cell": {"a": 5.76, "b": 11.93, "gamma": 90.0}}}, "values": {"mean_surface_energy_J_per_m2": 1.11, "ionisation_energy_eV": [2.7, 3.82], "electron_affinity_eV": [1.02, 2.14], "ionisation_energy_hse06_eV": [2.56, 3.75], "electron_affinity_hse06_eV": [0.64, 1.84], "mean_tensile_surface_stress_averaged_over_directions_N_per_m": 0.2, "outer_atoms_move_out_from_slab_middle_A": [{"O": 0.03}, {"O": {"least": -0.77, "greatest": 0.31}}], "moment_within_spheres_of_topmost_atoms_μB": [{"Mo": 1.66}, {"Mo": 0.44}], "their_moment_within_spheres_in_the_crystal_μB": [{"Mo": 1.1}, {"Mo": 1.1}]}, "ground_state": {"method": "r²SCAN+U", "program": "dft", "energy_above_hull_meV_per_atom": 1, "magnetic_order": "antiferromagnetic"}, "notes_on_the_results": {"notes": ["Relaxing moves O atoms by up to 1.0 Å, so the values are of a face that has rearranged, and may no longer end as it was cut.", "In HSE06 the crystal and the slab may have their open shells in different states, so its band edges are less sure.", "In the slab's middle, the orbitals that have a U started from the crystal's own filling. Near its faces they went on from a thinner slab's, which had started from that too. The free atoms were slightly shaken. Some or all of the outer Mo ions ended in another filling than the crystal's. The outer ions' other fillings weren't searched, and one may lie lower."]}, "run_times": {"this_property": ["The learned potential PET-OMat, first guess at the structure, which DFT may not use (40 atoms): 12 s on 4 vCPUs (AMD EPYC).", "The learned potential PET-OMat, screening and relaxations of candidate slabs, 5 runs: from 83 s (at most 96 atoms, 1 face) to 14 min (at most 200 atoms, 10 faces) on 16 vCPUs (AMD EPYC), summing to 25 min.", "r²SCAN+U relaxation in a fixed cell, 9 runs (spin-polarised): from 88 s (40 atoms, 36 k-points, 6 steps) to 29 min (120 atoms, 6 k-points, cell with vacuum, 14 steps) on 16 vCPUs, summing to 64 min.", "r²SCAN+U single point, 13 runs (spin-polarised): from 16 s (40 atoms, 24 k-points) to 15 min (120 atoms, 8 k-points, cell with vacuum) on 16 vCPUs, summing to 37 min.", "r²SCAN+U single point with band energies, 4 runs (spin-polarised): from 17 s (40 atoms, 12 k-points, bands at 1 k-point) to 21 min (120 atoms, 6 k-points, bands at 17 k-points, cell with vacuum) on 16 vCPUs, summing to 55 min.", "HSE06 single point with band energies, 2 runs (40 atoms, 12 k-points, bands at 3 k-points, spin-polarised): 2.0 to 2.1 min each on 32 vCPUs (Intel Xeon).", "PBEsol+U single point, 2 runs (40 atoms, 4 k-points, spin-polarised): 22 to 27 s each on 4 vCPUs (AMD EPYC).", "PBEsol+U search for the lowest filling of the orbitals (40 atoms, 4 k-points, spin-polarised, light settings): 4.0 min on 4 vCPUs (AMD EPYC).", "HSE06 single point (40 atoms, 6 k-points, spin-polarised, cell with vacuum): 93 min on 16 vCPUs (Intel Xeon).", "HSE06 single point, 2 runs (80 atoms, spin-polarised, cell with vacuum): 4.0 h (6 k-points) and 4.3 h (4 k-points) on 32 vCPUs (Intel Xeon).", "Together these used 339 vCPU-hours.", "These runs were for 3 cuts of its faces together."]}}